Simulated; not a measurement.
{"formula": "Ba5Sr", "space_group": "Cmmm", "property": "relaxed structure and formation energy", "method": {"name": "r²SCAN", "program": "dft", "known_error": "On alloys and other crystals with few anions or none in our tests, it missed measured formation enthalpies by 0.05 eV per atom and volumes by 1.5% on average. Its competing phases and elements may have used any of our builds. Put on one zero, their energies agreed within 0.13 meV per atom in nine of ten, but about one magnetic run in fifty ended in another state."}, "notes": ["A learned potential took the relaxation's first steps, and DFT finished it. No distortion of lower symmetry was looked for, except any that an order of spins or orbitals brings, so the crystal may be unstable against one.", "The hull is built from a list of measured and predicted phases of these elements, in the same method. Most of those were relaxed by a learned potential and then loosely by DFT, which in a few left the potential's cell as it was.", "The states at the Fermi level are averaged over about 0.1 eV.", "A label such as Ba1 counts that element's sites, in the structure's order.", "The formation energy is relative to bcc Ba and fcc Sr (ferromagnetic in r²SCAN, unlike the real metal; the moments lower that metal by about 8 meV per Sr atom)."], "caution": "Some of these results are doubtful; see the notes after them.", "structure": {"cell": {"a": 7.137, "b": 21.627, "c": 5.052}, "sites": [["Ba", "2a", 0, 0, 0], ["Ba", "4i", 0, 0.3337, 0], ["Ba", "4j", 0, 0.1607, 0.5], ["Sr", "2c", 0.5, 0, 0.5]], "relaxed_in": "r²SCAN", "before_relaxation": {"source": "a calculated one from the Alexandria database", "space_group": "Cmmm", "cell": {"a": 6.337, "b": 18.709, "c": 6.331}, "sites": [["Ba", "2a", 0, 0, 0], ["Ba", "4i", 0, 0.3347, 0], ["Ba", "4j", 0, 0.1651, 0.5], ["Sr", "2c", 0.5, 0, 0.5]]}}, "values": {"formation_energy_eV_per_atom": -0.017, "energy_above_hull_meV_per_atom": 5, "cohesive_energy_eV_per_atom": 2.01, "band_gap_eV": 0.0, "states_at_fermi_level_per_eV_per_atom": 0.78, "unenhanced_sommerfeld_coefficient_mJ_per_K2_per_mol_of_atoms": 1.83, "density_g_per_cm3": 3.3, "volume_Å3_per_atom": 64.98, "magnetic_order": "ferromagnetic", "kind_of_order_is_decided_in_this_method": true, "net_moment_μB_per_formula_unit": 1.02, "dimensions_of_bonding": 3, "is_polar": false, "nearest_neighbours_Å": {"Ba–Ba": 4.3, "Ba–Sr": 4.37}, "neighbours": {"Ba1": "10 Ba (4 at 4.30, 2 at 5.05 and 4 at 5.07 Å) and 4 Sr at 4.37 Å", "Ba2": "12 Ba at 4.37 to 5.08 Å and 2 Sr at 4.39 Å", "Ba3": "10 Ba at 4.30 to 5.05 Å and 2 Sr at 4.98 Å", "Sr": "12 Ba (4 at 4.37, 4 at 4.39 and 4 at 4.98 Å)"}, "lowest_mixture_of_other_formulas": [{"formula": "Ba13Sr2", "space_group": "P-1", "share_of_atoms": 0.959, "formation_energy_eV_per_atom": -0.022, "structure_is_from": "Alexandria"}, {"formula": "BaSr17", "space_group": "C2/m", "share_of_atoms": 0.041, "formation_energy_eV_per_atom": -0.006, "structure_is_by_analogy": true}], "energy_above_that_mixture_meV_per_atom": 5}, "notes_on_the_results": {"notes": ["The crystal's relaxation moved far from the starting structure.", "Another structure of this formula, one built by analogy with a form of SrMg₅, in space group P6/mmm, lies 207 meV per atom above the crystal.", "DFT often gives a metal weak moments that the real one lacks, so this one's may not be real."]}, "run_times": {"relaxation_and_ground_state": ["The learned potential PET-MAD, first guess at the structure, which DFT may not use (6 atoms): 14 s on 4 vCPUs (AMD EPYC).", "r²SCAN single point, 12 runs (6 atoms): from 9 s (105 k-points, light settings) to 2.2 min (120 k-points, spin-polarised, light settings) on 4 vCPUs (Intel Xeon), summing to 9.7 min.", "r²SCAN single point, 8 runs (12 atoms, 48 k-points, spin-polarised, light settings): 16 to 54 s each on 16 vCPUs, summing to 4.7 min.", "r²SCAN relaxation, 6 runs: from 11 s (6 atoms, 120 k-points, 14 steps) to 99 s (12 atoms, 120 k-points, spin-polarised, 2 steps) on 16 vCPUs, summing to 4.4 min.", "r²SCAN relaxation (6 atoms, 96 k-points, 5 steps): 28 s on 4 vCPUs (Intel Xeon).", "r²SCAN single point with band energies (6 atoms, 240 k-points, bands at 122 k-points, spin-polarised): 38 s on 16 vCPUs (Intel Xeon).", "Together these used 3.3 vCPU-hours."]}}